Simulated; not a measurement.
{"title": "GaCl₃ leaving (*AsCl)(*Cl)GaCl₂, on bare GaAs(110) (after 3 Cl₂)", "sort": "desorption of a product", "process": "chemical etching, by neutral molecules or atoms in a vacuum, with no ions, light or solvent", "equation": "(*AsCl)(*Cl)GaCl₂ → the surface without it + GaCl₃(g)", "notation": "A star marks an atom that is bound to the rest of the solid, a dot a dangling bond, and (g) one molecule or atom in the gas.", "surface": "bare GaAs(110). The surface had already been through *Ga + *As + Cl₂(g) → *Ga–Cl + *As–Cl. Then came *GaCl + *As + Cl₂(g) → *GaCl–Cl + *As–Cl. Then came *GaCl₂ + *As + Cl₂(g) → *GaCl₂–Cl + *As–Cl. Each earlier step gave the lowest such product that a search found, whatever its barrier. A freer search of one of those steps ended with another bond broken, and the search for this step didn't start from that form, whatever its energy.", "series": [{"series": "A surface atom desorbs with its end groups (the earlier steps: 3 × Cl₂ on one cation; what leaves with it: Cl₃)", "what_changes": "the surface and its site", "here": "bare GaAs(110); Ga"}, {"series": "A surface atom desorbs with its end groups (the surface: bare GaAs(110); the earlier steps: 3 × X₂ on one Ga; what leaves with it: X₃; the atom: Ga)", "what_changes": "the halogen X", "here": "Cl"}], "method": {"slab": "The slab was cut from the bulk crystal, with 5 atomic layers and a bare, relaxed back. The lowest 2 are held. For this record DFT relaxed all but the 24 held atoms of the slab's 66 (Ga₃₀As₃₀Cl₆), in a periodic cell of 11.98 by 11.30 Å at 90° (1.35 nm²) that is 25 Å high. The cell's sides and the held atoms' places were set beforehand, with our DFT code, another plane-wave PAW code.", "dft": "Plane-wave PAW DFT in VASP 6.6.1, with a cutoff of 500 eV, a 2×2 mesh of k-points shifted from Γ by 0.5 and 0.5 of a step, Gaussian smearing of 0.01 eV and a dipole correction. Each gas is one molecule in a box, at the same cutoff. The PAW datasets are VASP's As_GW, As_d, Cl_h and Ga_d, whose projectors are applied in real space on slabs. Of an element's two, the one with the d shell as valence is for its atoms in the bonds that the search named, those that leave, those bound to N, O or F before the step, and a gas's. Structures were converged on r²SCAN+rVV10's own forces, to 0.045 eV/Å unless a doubt says otherwise, by our optimiser, in which a learned potential only chooses the next point. Each energy is then a single point from a fresh start, with its total moment held at a whole number. Where a closed shell on a slab had orbitals that polarise easily, or a narrow gap, a start with opposed moments was tried too, and a triplet if that won, if the gap was narrow or, in r²SCAN+rVV10, if one atom had filled and empty levels close together. A molecule with a small gap was tried at other total moments. Other methods began from r²SCAN+rVV10's moments, and on a slab kept an open shell's total. The lowest state is given, and that search can miss a lower one. The values in HSE06-D3(BJ), rev-vdW-DF2 and RPBE are such single points on r²SCAN+rVV10's structures, and not those methods' own minima or saddles. RPBE has no dispersion term, so can put a state that dispersion binds, as it does a large adsorbed molecule, far too high. Short launches in RPBE start each run, seed its spins, and print the charges of r²SCAN+rVV10's orbitals, which they then hold still. Their energies and forces, of which VASP can warn, aren't used. HSE06's exact exchange is on VASP's coarser grid (PRECFOCK = Fast), which by an estimate puts about 1% of such cases off by 0.02 to 0.05 eV, or over 10% of a small value.", "search": "Paths were searched with the potential PET-MAD (PET-MAD-S 1.6, learned from r²SCAN without spin), with D3(BJ) added. From 1 choice of reacting atoms it relaxed 80 poses with the bonds half made, tried to climb from 3 of them to saddles, and drove the bonds from 10 other starts, and found 10 paths, repeats included. One of the lowest paths was then tried in DFT. A lower path, or another reaction altogether, may exist. Beside those counts, a second search from 22 new starts, with another learned potential, offered DFT no further path. The lowest product was also sought by a second search, from new starts.", "zero_point_terms": "They are harmonic, from the vibrations of 10 atoms at and around the reacting bonds, with all the others held. DFT's are from central differences of 0.03 Å, which soften the turning of an X–H, so that a free H₂'s or HF's reads up to about 200i cm⁻¹. "}, "known_errors": ["This sort of step hasn't been checked against measurements. Where 17 saddles from the same search were set against experiments, mostly for small molecules on silicon and metals, r²SCAN+rVV10's energy from the gas was off by 0.38 eV on average (70% of their mean size), and too low in 16. These checks, and any counts of repeated searches, are from calculations in our DFT code, another code. The quickest 26 of 28 steps that were searched afresh in both codes had the same sort of outcome, though in one a search found only a part of the path. Their r²SCAN+rVV10 barriers and other energies differed by a mean 0.018 eV (under 2%), and by at most 0.05 eV but for two reaction energies (0.13 and 0.28 eV), whose searches probably found different products. The other 2 weren't compared.", "In a random 44 steps with a whole barrier, a harder search from another seed moved that by a mean 0.04 eV (3%), and lowered no highest saddle by over 0.05 eV, but in two it found only a barrier 0.3 or 0.5 eV (5 or 48%) higher. Of eight with a partial or stray path, it lowered one by 1.05 eV (75% of those barriers' mean). Of 11 with no barrier, it gave a saddle in one. ", "Energies are electronic ones, extrapolated to no smearing, with no zero-point, thermal or entropy terms and no spin–orbit coupling. They hold for this slab and coverage, and the slab's size wasn't varied for this case.", "A surface that earlier steps prepared may not be in its lowest form. "], "reacting_bonds": {"mechanism_searched": "The reacting Ga atom and its Cl₃ are drawn away from every atom that holds them. They may rest on others before they desorb.", "site_and_mechanism": "directly", "bonds_to_break": ["Ga49–As59", "Cl65–Ga53"]}, "outcome": "No saddle was found. The atoms were dragged into the product's bonding, and fell out of it when they were let go. So as far as it was followed, the step needs only the rise to the products apart. The rest of the way to the gas wasn't calculated. ", "values": [{"quantity": "rise with no saddle", "definition": "The energy of the products apart less that of the surface before the step. r²SCAN+rVV10 found no saddle on the way. The other methods didn't test for one.", "eV": {"HSE06-D3(BJ)": 1.28, "rev-vdW-DF2": 0.92, "RPBE": -0.15}, "zero_point_term_to_add_eV": {"r²SCAN+rVV10": -0.03}}, {"quantity": "largest rise", "definition": "Each method's own largest rise from one state to a later one, between the reactants and the products, among the states that it calculated. In r²SCAN+rVV10 it's from the surface before the step to the products apart.", "eV": {"HSE06-D3(BJ)": 1.28, "rev-vdW-DF2": 0.92, "RPBE": 0.0}, "zero_point_term_to_add_eV": {"r²SCAN+rVV10": -0.03}}, {"quantity": "reaction energy", "definition": "The energy of the products apart less that of the surface before the step. It's negative where the step releases energy. The surface after is the lowest of 2 relaxed forms.", "eV": {"HSE06-D3(BJ)": 1.28, "rev-vdW-DF2": 0.92, "RPBE": -0.15}, "zero_point_term_to_add_eV": {"r²SCAN+rVV10": -0.03}}], "notes": ["A separate search over sites and conformers found no product of this equation alone that lies more than 0.05 eV below this path's."], "states": {"about": "All of these are r²SCAN+rVV10's, unless a key names another method. An atom's number is its place in the cell, and a bonded neighbour is any atom within about 1.3 times the sum of the covalent radii, which at a saddle can be a mere contact. Energies count from the surface before the step, with any arriving gas far away. A slab's gap and edges are those of the whole thin slab at its k-points, surface states and underside included, so they aren't the material's own. Those points omit Γ, so they can overstate even the slab's gap, and serve only to compare states. Where a molecule has no bound empty level, its LUMO is a state of its box. The dipole is the whole cell's, and is positive where its positive end is on top. Bader's charges are from VASP's smooth valence density, in basins that critic2 found, and in tests lay up to 0.23 e from those of our DFT code (about 6% of Si's, and 10% of H's). ", "in_order": [{"state": "the surface before the step", "is": "a minimum", "energy_eV": 0.0, "lengths_Å": {"Ga49–As59": 2.51, "Cl65–Ga53": 2.4}, "bonded_neighbours_Å": {"Ga49": "Cl63 2.13, Cl61 2.14, Cl65 2.35, As59 2.51", "Ga53": "As57 2.40, As47 2.45, As59 2.48, Cl65 2.40", "As59": "Cl64 2.27, Ga53 2.48, Ga38 2.49, Ga49 2.51", "Cl65": "Ga49 2.35, Ga53 2.40"}, "bader_charges_e": {"Ga49": 1.42, "Ga53": 0.8, "As59": -0.12, "Cl65": -0.58}, "gap_eV": {"r²SCAN+rVV10": 1.71, "HSE06-D3(BJ)": 2.1}, "band_edges_from_the_vacuum_eV": {"r²SCAN+rVV10": {"highest_filled": -6.29, "lowest_empty": -4.58}, "HSE06-D3(BJ)": {"highest_filled": -6.5, "lowest_empty": -4.4}}, "dipole_e_Å": -0.56}, {"state": "the path's start", "is": "a minimum", "energy_eV": 0.0, "lengths_Å": {"Ga49–As59": 2.52, "Cl65–Ga53": 2.41}}, {"state": "the path's end", "is": "no minimum, but the point to which the atoms were dragged", "energy_eV": 0.78, "lengths_Å": {"Ga49–As59": 4.18, "Cl65–Ga53": 4.67}}, {"state": "the surface after the step", "is": "a minimum", "bonded_neighbours_Å": {"Ga53": "As57 2.40, As47 2.43, As59 2.44", "As59": "Cl64 2.28, Ga53 2.44, Ga38 2.47"}, "bader_charges_e": {"Ga53": 0.62, "As59": 0.05}, "gap_eV": {"r²SCAN+rVV10": 1.73, "HSE06-D3(BJ)": 2.1}, "band_edges_from_the_vacuum_eV": {"r²SCAN+rVV10": {"highest_filled": -5.83, "lowest_empty": -4.1}, "HSE06-D3(BJ)": {"highest_filled": -6.02, "lowest_empty": -3.92}}, "dipole_e_Å": -0.2}, {"state": "the leaving gas", "is": "a molecule of GaCl₃", "bonded_neighbours_Å": {"Ga49": "Cl61 2.10, Cl65 2.10, Cl63 2.10", "Cl65": "Ga49 2.10"}, "bader_charges_e": {"Ga49": 1.57, "Cl65": -0.52}, "homo_lumo_gap_eV": {"r²SCAN+rVV10": 5.63, "HSE06-D3(BJ)": 6.59}}]}, "structures": {"about": "Positions in Å of the reacting groups and the atoms that hold them, with the vacuum along +z. The minima and saddles are r²SCAN+rVV10's. The slab is periodic in its plane, so two bonded atoms may be printed a cell apart.", "the path's start": "Ga38 2.05 2.89 12.08; As47 -0.03 -1.38 12.34; Ga49 2.34 0.48 16.37; Ga53 -0.27 0.32 14.09; As57 -2.17 1.72 14.53; As59 1.74 1.76 14.29; Cl61 3.95 -0.92 16.30; Cl63 2.25 1.69 18.12; Cl64 0.88 3.52 15.43; Cl65 0.33 -0.70 16.19", "the surface after the step": "Ga38 2.00 2.72 12.24; As47 -0.01 -1.42 12.27; Ga53 -0.08 0.45 13.81; As57 -2.01 1.68 14.52; As59 2.07 1.45 14.36; Cl64 1.26 3.25 15.51"}, "run_times": ["search for the lowest product with the learned potential PET-MAD and D3(BJ), 5 runs (62 to 66 atoms): 72 to 181 s each on 16 vCPUs (AMD EPYC, Intel Xeon).", "r²SCAN+rVV10 relaxation in VASP, with the learned potential PET-MAD choosing the steps, 12 runs (60 to 66 atoms): 416 to 1,663 s each on 32 vCPUs (AMD EPYC, Intel Xeon).", "r²SCAN+rVV10 single point in VASP, after a rough start in RPBE, 15 runs (60 to 66 atoms): 337 to 1,876 s each on 32 vCPUs (AMD EPYC, Intel Xeon).", "r²SCAN+rVV10 relaxation of a molecule in VASP, with the learned potential PET-MAD choosing the steps, 3 runs (2 to 4 atoms): 92 to 271 s each on 8 vCPUs (AMD EPYC).", "r²SCAN+rVV10 single point of a molecule in VASP, after a rough start in RPBE, 3 runs (2 to 4 atoms): 130 to 165 s each on 8 vCPUs (AMD EPYC).", "relaxations with the learned potential PET-MAD and D3(BJ) (66 atoms): 59 s on 8 vCPUs (Intel Xeon).", "search for the step's paths with the learned potential PET-MAD and D3(BJ) (66 atoms): 346 s on 16 vCPUs (AMD EPYC).", "starts for a second search with the learned potential PET-MAD and D3(BJ) (66 atoms): 96 s on 8 vCPUs (Intel Xeon).", "searches for saddles and their ends with a learned potential, and not DFT (66 atoms): 13 s on one shared H100.", "r²SCAN+rVV10 search for saddles and their ends in VASP, with the learned potential PET-MAD choosing the steps (66 atoms): 13,154 s on 32 vCPUs (AMD EPYC).", "first guesses at the step's saddles with the learned potential PET-MAD and D3(BJ) (66 atoms): 95 s on 16 vCPUs (Intel Xeon).", "relaxations with a learned potential, and not DFT (62 atoms): 12 s on one shared H100.", "checks of the proposed structures with the learned potential PET-MAD and D3(BJ) (66 atoms): 32 s on 8 vCPUs (AMD EPYC).", "rev-vdW-DF2 single point of a molecule in VASP, after a rough start in RPBE (4 atoms): 72 s on 8 vCPUs (AMD EPYC).", "RPBE single point of a molecule in VASP, after a rough start in RPBE (4 atoms): 37 s on 8 vCPUs (AMD EPYC).", "HSE06-D3(BJ) single point of a molecule in VASP, after a rough start in RPBE (4 atoms): 54 s on 8 vCPUs (AMD EPYC).", "rev-vdW-DF2 single point in VASP, after a rough start in RPBE, 2 runs (62 to 66 atoms): 283 to 296 s each on 32 vCPUs (AMD EPYC).", "RPBE single point in VASP, after a rough start in RPBE, 2 runs (62 to 66 atoms): 226 to 238 s each on 32 vCPUs (AMD EPYC, Intel Xeon).", "HSE06-D3(BJ) single point in VASP, after a rough start in RPBE, 2 runs (62 to 66 atoms): 2,409 to 2,796 s each on 32 vCPUs (AMD EPYC, Intel Xeon).", "r²SCAN+rVV10 force constants by finite differences in VASP, 2 runs (62 to 66 atoms): 3,991 to 10,332 s each on 32 vCPUs (Intel Xeon).", "r²SCAN+rVV10 force constants by finite differences in VASP (4 atoms): 1,010 s on 8 vCPUs (AMD EPYC)."]}